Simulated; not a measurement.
{"material": "amorphous As₃₇Se₆₃", "nominal_atomic_percent": {"As": 37.0, "Se": 63.0}, "how_its_cells_were_made": "A learned potential (a NEP) cooled 6 melts of about 100 atoms (starting temperature 1200 K) at 0.7 K/ps, under 0.3 GPa, and another, PET-MAD, annealed them. VASP, in r²SCAN+rVV10 without spin, then relaxed each glass's atoms and volume at 0 K. The melts were cooled under a load, which was chosen to bring six trial glasses near their measured densities. So fast a quench leaves more disorder than a real glass has, and the composition may really crystallise or unmix.", "cell": "Number 4 of 6. One cell's values scatter about the glass's.", "atoms_in_the_cell": {"As": 38, "Se": 64}, "structure": {"method": "A learned potential's quench, last relaxed in r²SCAN+rVV10 by our DFT code.", "cubic_cell_side_angstrom": 14.503, "positions_angstrom": {"As": [[3.54, 1.24, 4.25], [6.62, 5.59, 8.3], [11.85, 1.14, 9.83], [11.57, 6.01, 2.91], [9.82, 8.81, 3.88], [12.91, 11.13, 0.71], [6.52, 2.4, 2.66], [6.17, 13.42, 0.15], [11.48, 1.24, 2.71], [13.56, 7.46, 0.44], [10.44, 6.06, 8.6], [5.88, 7.4, 12.8], [9.93, 0.87, 12.65], [6.48, 12.64, 10.91], [7.39, 10.34, 1.57], [9.73, 12.4, 3.48], [2.05, 6.06, 13.44], [4.59, 10.47, 13.01], [6.04, 6.96, 2.7], [14.07, 14.06, 13.87], [12.65, 12.45, 6.2], [8.8, 9.2, 12.29], [11.28, 3.02, 4.48], [13.03, 3.83, 7.41], [3.53, 1.47, 7.71], [0.3, 0.2, 4.19], [9.04, 3.32, 0.64], [6.92, 13.3, 7.1], [4.4, 4.78, 11.11], [3.81, 8.78, 4.93], [0.78, 1.0, 10.57], [4.35, 4.64, 0.98], [0.92, 11.5, 7.79], [2.59, 4.93, 7.08], [0.69, 8.52, 8.89], [11.92, 9.01, 10.56], [4.19, 11.19, 7.26], [8.42, 5.23, 5.34]], "Se": [[6.18, 4.73, 6.05], [7.81, 7.67, 14.15], [3.84, 8.79, 7.33], [10.38, 10.81, 5.16], [11.54, 5.5, 6.51], [13.86, 1.46, 2.37], [0.8, 6.64, 3.9], [8.66, 4.44, 8.81], [12.3, 1.42, 12.17], [13.56, 12.66, 3.94], [4.24, 11.69, 10.94], [2.27, 14.26, 2.81], [2.32, 7.3, 10.21], [9.2, 10.95, 10.03], [2.38, 8.11, 0.2], [11.34, 6.54, 0.57], [12.04, 12.74, 13.64], [9.72, 9.73, 1.64], [13.23, 7.28, 9.65], [4.56, 5.14, 3.33], [0.96, 13.53, 11.96], [12.13, 8.18, 3.78], [12.12, 3.55, 9.65], [9.51, 0.66, 10.3], [2.33, 9.64, 12.91], [3.17, 14.22, 6.11], [1.45, 2.79, 12.14], [0.54, 12.26, 0.71], [14.25, 13.58, 7.71], [4.12, 12.18, 0.16], [14.17, 6.02, 13.13], [6.59, 10.96, 7.47], [9.27, 7.92, 7.54], [5.32, 3.74, 9.13], [0.78, 6.35, 6.23], [6.88, 8.68, 10.97], [1.97, 4.65, 0.87], [4.61, 2.24, 1.17], [2.87, 0.22, 9.69], [11.42, 2.94, 1.0], [1.61, 5.25, 9.27], [8.24, 1.18, 1.41], [13.24, 9.4, 13.53], [8.2, 5.96, 3.0], [10.36, 7.49, 11.5], [3.74, 11.19, 4.86], [13.66, 10.28, 6.64], [6.45, 5.12, 12.26], [13.8, 5.02, 3.12], [0.56, 10.62, 10.06], [9.06, 3.08, 12.76], [9.32, 13.38, 7.3], [7.38, 11.96, 3.38], [6.18, 8.32, 4.66], [12.2, 1.79, 6.32], [3.78, 2.75, 12.26], [6.34, 14.49, 12.48], [7.84, 11.76, 14.13], [9.61, 14.22, 5.12], [8.9, 2.89, 4.94], [6.11, 14.27, 9.17], [10.5, 9.78, 8.53], [5.81, 0.53, 4.01], [1.53, 2.74, 7.15]]}}, "density": {"method": "The volume that VASP's r²SCAN+rVV10 gave after the learned potential's quench.", "known_error": "It was about 4% under the measured density in 32 chalcogenide glasses and films.", "g_per_cm3": 4.3}, "thermal_conductivity": {"method": "Calculated by the harmonic theory of Allen and Feldman, in r²SCAN+rVV10 without spin, by our plane-wave PAW DFT code. That relaxed the cell's atoms again at its volume, to 0.003 eV/Å, and found its force constants by perturbation theory, at 300 eV and Γ. They were interpolated to 4×4×4 wavevectors, with the long-ranged forces of the Born charges. A mode's diffusivity sums its couplings to the others by the heat flux, and we gave that sum's delta function a Gaussian's standard deviation of 0.36 meV, which is four spacings of the lower half of the modes. The modes have Bose–Einstein statistics, and the structure is frozen at every temperature. Anharmonicity, the long free paths of sound waves, any electrons' heat and a film's interfaces are left out.", "known_error": "It usually reads low, and it failed its check on changes. For about 35 chalcogenide glasses and films at room temperature, it gave a median of about 0.75 of the measured value, and 0.6 to 1.15 for eight in ten. Most bulk selenides read about 0.7, as did Ge₂Sb₂Te₅, the best-measured film, while one laboratory's films and two Te-rich glasses mostly read high. It followed the changes among bulk Ge–Ga–Se glasses, but among like tellurides it did worse than assuming none. Other temperatures are unchecked, and many such glasses soften or crystallise below 600 K.", "cautions": ["Some of these results are doubtful; see the notes after them."], "at_300_k_w_per_m_k": 0.159, "along_x_y_and_z_at_300_k_w_per_m_k": [0.17, 0.141, 0.166], "by_temperature_w_per_m_k": {"100 K": 0.142, "150 K": 0.151, "200 K": 0.155, "250 K": 0.158, "300 K": 0.159, "400 K": 0.16, "500 K": 0.161, "600 K": 0.161}, "notes_on_the_results": {"cautions": ["In this cell, some interpolated modes away from Γ are imaginary, and are left out."]}}, "dielectric_response": {"method": "Perturbation theory in r²SCAN+rVV10 by our DFT code, on one shifted k-point, with the ions' part from the harmonic modes at Γ. One soft mode can dominate that part in a cell.", "known_error": "These weren't checked against measurements, and defect levels in a quenched cell's gap can inflate them. In 99 chalcogenide cells the electronic constant was a median 6% above that of a method in VASP, and the static one 9%.", "electronic_dielectric_constant": 7.78, "static_dielectric_constant": 10.5, "mean_born_charges_e": {"As": 1.75, "Se": -1.04}}, "run_times": ["r²SCAN+rVV10 relaxation, perturbation theory with a field and Allen–Feldman sums in our DFT code (102 atoms): 1,065 s on 16 vCPUs (AMD EPYC)."]}